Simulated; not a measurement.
{"formula": "PdPt4Ag", "space_group": "P4/mmm", "property": "orbital make-up of the electronic states", "method": {"name": "r²SCAN, with Löwdin's projections of the states", "program": "our DFT code", "known_error": "In our tests on 61 crystals, our DFT code and VASP agreed within 0.05 eV on a centre and 1 point on a share nine times in ten, but another choice of orbitals often changes a share by 10 to 60% of itself, and typically moves a centre by 0.1 eV, or by 0.3 for an early metal's d and 0.7 for a metal's p."}, "notes": ["Our DFT code projects the states on free atoms' orbitals, made orthogonal by Löwdin's method, and our own script averages over energy, so counts and shares are approximate.", "A shell's centre is the mean energy of the middle 80% of its filled states, over all its element's atoms, and its marks are the means around their 10% and 90% points. Its count includes its share of the bonds, so a formally empty shell has one too.", "Energies are from the Fermi level, and states are counted down to −12 eV. A shell may have gaps between its marks, so its centre is a mean and needn't be a level. Weight in a distant band can pull a mark far out, and the centre too.", "Densities of states are of both spins, and are converged to about 5%, except beside narrow peaks and in dips. Those at the Fermi level are averaged over about 0.1 eV, so beside a steep edge they take in its tail.", "The rest of the states lies in shells that aren't named, such as most elements' outer s, or in no orbital, as between the atoms. Most metals' empty p shells aren't projected on, so their neighbours' counts and shares take in part of that weight.", "These states are calculated without spin–orbit coupling, which would split Pt 5d."], "caution": "The crystal's structure or ground state is in some doubt; see the notes after the results.", "values": {"filled_shells": {"Pd 4d": {"electrons_per_atom": 9.2, "centre_eV": -2.82, "lower_mark_eV": -5.3, "upper_mark_eV": -0.5}, "Pt 5d": {"electrons_per_atom": 9.0, "centre_eV": -3.09, "lower_mark_eV": -5.8, "upper_mark_eV": -0.6}, "Ag 4d": {"electrons_per_atom": 9.8, "centre_eV": -4.31, "lower_mark_eV": -5.8, "upper_mark_eV": -2.3}}, "states_at_the_fermi_level_per_eV_per_atom": 1.32, "mean_states_per_eV_per_atom_in_ranges_from_the_fermi_level": {"−1.5 to 0 eV": 1.36, "−0.3 to 0 eV": 1.53, "0 to 0.3 eV": 0.99, "0 to 1.5 eV": 0.47}, "shares_at_the_fermi_level_percent": {"Pt 5d": 72, "Pd 4d": 21, "Ag 4d": 2, "the rest": 6}, "states_at_the_fermi_level_per_eV_per_atom_of_its_element": {"Pd 4d": 1.63, "Pt 5d": 1.42, "Ag 4d": 0.14}}, "structure": {"cell": {"a": 2.774, "c": 12.088}, "sites": [["Pd", "1a", 0, 0, 0], ["Pt", "2g", 0, 0, 0.3249], ["Pt", "2h", 0.5, 0.5, 0.1615], ["Ag", "1d", 0.5, 0.5, 0.5]], "relaxed_in": "r²SCAN", "starting_structure": "a calculated one from the Alexandria database"}, "ground_state": {"method": "r²SCAN", "program": "our DFT code", "energy_above_hull_meV_per_atom": 43, "magnetic_order": "ferromagnetic", "kind_of_order_is_decided_in_this_method": false}, "notes_on_the_results": {"notes": ["Within 1.5 eV of the Fermi level the density of states, per eV and atom and averaged over about 0.1 eV, is highest (1.63) at −0.30 eV. Within 1.5 eV of the Fermi level it is lowest (0.25) at the upper end of that range.", "The remaining notes are on the crystal's structure and ground state.", "The magnetic order is undecided, since the lowest states are too close to rank with confidence. DFT often gives a metal weak moments that the real one lacks, so this one's may not be real."]}, "run_times": {"this_property": ["Our DFT code, r²SCAN single point with density of states, 2 runs (6 atoms, 3,456-point k-mesh for the density of states, spin-polarised): 33 s (507 k-points) and 57 s (1,805 k-points) on 16 vCPUs (AMD EPYC)."]}}